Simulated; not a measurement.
{"formula": "RbCu2(SO4)2(OH)·H2O", "space_group": "Cm", "property": "band gap", "method": {"name": "HSE06, without phonons or spin–orbit coupling", "program": "dft", "known_error": "In our tests on nine magnetic oxides of copper, HSE06's gap was always wider than the measured one, by 1.4 eV on average."}, "notes": ["HSE06's band edges were sought on its k-mesh, at points where the ground state's bands lie at or near their edges, and where its own levels pointed to a narrower gap. So a place that symmetry doesn't fix is usually taken from those bands, and is only rough.", "Excitations within a partly filled d shell can absorb light far below this gap.", "Coordinates of k are in the reciprocal axes of the conventional cell.", "The remaining notes are on the crystal's structure and ground state.", "r²SCAN can choose the wrong magnetic order, or give one to a crystal that really has none."], "structure": {"cell": {"a": 9.086, "b": 6.29, "c": 7.872, "beta": 117.2}, "sites": [["Rb", "2a", 0.0003, 0, -0.0007], ["Cu", "4b", 0.2469, 0.2449, 0.5024], ["H", "2a", 0.1994, 0, 0.709], ["H", "2a", 0.795, 0, 0.2843], ["H", "2a", 0.9705, 0, 0.483], ["S", "2a", 0.4278, 0, 0.2229], ["S", "2a", 0.5713, 0, 0.7761], ["O", "2a", 0.1529, 0, 0.5705], ["O", "2a", 0.322, 0, 0.3202], ["O", "2a", 0.3297, 0, 0.0165], ["O", "2a", 0.6696, 0, 0.9828], ["O", "2a", 0.6779, 0, 0.6795], ["O", "2a", 0.8408, 0, 0.4233], ["O", "4b", 0.0354, 0.3052, 0.282], ["O", "4b", 0.4638, 0.1946, 0.7163]], "relaxed_in": "r²SCAN", "starting_structure": "a calculated one from the Materials Project"}, "values": {"band_gap_eV": 4.13, "gap_type": "indirect, but nearly direct", "valence_top_at": "zone-boundary point k = (0, 0, 0.5)", "conduction_bottom_at": "zone-boundary point k = (0.5, 0.5, 0)", "least_direct_gap_eV": 4.14, "least_direct_gap_at": "near k = (0.8, 0.27, −0.02)", "sizes_of_the_largest_moments_within_atomic_spheres_μB": {"Cu": 0.78}}, "ground_state": {"method": "r²SCAN", "program": "dft", "energy_above_hull_meV_per_atom": 0, "band_gap_eV": 1.51, "magnetic_order": "antiferromagnetic"}, "run_times": {"this_property": ["HSE06 single point with band energies (18 atoms, 45 k-points, bands at 8 k-points, spin-polarised): 2.7 min on 16 vCPUs (Intel Xeon)."]}}